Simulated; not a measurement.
{"formula": "Ca2AgZn3Ge4", "space_group": "P-4m2", "property": "optical response and colour of a metal", "method": {"name": "r²SCAN", "program": "dft", "known_error": "In our tests on 21 metals, its reflectance near 633 nm missed the measured one by 4 percentage points in the median, but by 19 to 28 in copper, TiN and AuAl₂, and in an earlier test by 38 in VN."}, "notes": ["The spectrum is that of independent particles, without local fields or spin–orbit coupling. The free electrons' damping isn't calculated, but taken as 0.1 eV. The transitions between bands are smeared by 0.1 eV, and their lifetimes, which would smooth peaks and dips, are left out.", "A reflectance is a flat surface's at normal incidence, and the colour is that of its mirror reflection in daylight. They and ε are means over polarisations. The film is free-standing and has that mean ε, and the sunlight is AM1.5G. The sphere is far smaller than the wavelength, and a value for a range is a mean over photon energy. The dip is the lowest clear local minimum from 390 to 750 nm, and its place is only rough.", "The lowest plasmon is taken as the first energy at which ε₁ rises through zero with an ε₂ under 2, or under 5 if that zero is sharp. The strongest peak of energy loss can lie far higher. Over 8 eV ε₁ often grazes zero, so the plasmon can be many eV wide, and another zero could have counted. Its energy hasn't been tested against measurement."], "structure": {"cell": {"a": 4.245, "c": 10.807}, "sites": [["Ca", "2g", 0, 0.5, 0.2463], ["Ag", "1a", 0, 0, 0], ["Zn", "1b", 0.5, 0.5, 0], ["Zn", "2g", 0, 0.5, 0.6359], ["Ge", "1c", 0.5, 0.5, 0.5], ["Ge", "1d", 0, 0, 0.5], ["Ge", "2g", 0, 0.5, 0.8592]], "relaxed_in": "r²SCAN", "starting_structure": "a calculated one from the Alexandria database"}, "values": {"unscreened_plasma_energy_of_free_electrons_eV": 4.48, "least_unscreened_plasma_energy_over_polarisations_eV": 2.49, "polarisation_of_plasmon_and_onset": "across c", "lowest_plasmon_eV": 13.75, "interband_onset_eV": null, "reflectance_percent": {"450 nm": 50, "550 nm": 46, "633 nm": 53, "650 nm": 54}, "permittivity_at_633_nm": {"ε1": 2.5, "ε2": 20}, "dip_in_reflectance": {"wavelength_nm": 540, "reflectance_percent": 46}, "interband_ε2": {"0.5 eV": 74, "0.75 eV": 33, "1 eV": 20, "1.25 eV": 16, "1.5 eV": 11, "2 eV": 19, "3 eV": 19, "5 eV": 6.8}, "colour_CIELAB": {"L*": 75, "a*": 5, "b*": -2, "C*": 6}, "sunlight_absorbed_by_an_opaque_piece_percent": 41, "daylight_through_a_10_nm_film_percent": 25, "width_of_hyperbolic_range_eV": 0.34, "absorption_of_a_small_sphere_in_water_um2_per_um3": {"400 to 700 nm": 14, "700 to 1350 nm": 5.0}, "mean_interband_ε2_from_800_to_2500_nm": 27}, "ground_state": {"method": "r²SCAN", "program": "dft", "energy_above_hull_meV_per_atom": 40, "magnetic_order": "none"}, "notes_on_the_results": {"notes": ["The free electrons' plasma energy is 4.48 eV (5.2 across c and 2.5 along c). The plasmon is given for light polarised across c, where the crystal conducts best. That polarisation's ε₁ first rises through zero at 2.14 eV, but with an ε₂ of 10 that is too damped to count as a plasmon. The lowest zero that is sharp, or has little loss, is the plasmon at 13.75 eV.", "Up to 8 eV, the mean ε₂ of the transitions between bands has a local peak of 20 at 2.9 eV. For light polarised across c, the ε₂ of the transitions between bands is already over 1 at 0.3 eV, the lowest energy that is looked at, so no onset is given. A clear window, in which it stays under 1 just above the plasmon, is looked for only where the plasmon lies under 5 eV.", "At 633 nm, by axis, ε is −3.0 + 11i across c and 13 + 38i along c. Depending on the polarisation, it reflects 50% across c and 60% along c, a contrast of 10 points.", "Between 0.5 and 5 eV, a small sphere of it in water absorbs with its most prominent peak at 2.10 eV, where its cross-section for each volume is 16 μm² per μm³ and ε is −0.64 + 10i for the polarisation that absorbs most. By 5 eV that cross-section has risen further, to 75. The sphere's plasmon needs ε₁ near −3.5 and a small ε₂.", "From 1.20 eV to 1.54 eV the crystal is hyperbolic: ε₁ is negative for one polarisation and positive for another, and in both larger in size than ε₂. The loss matters least at 1.36 eV, where ε is −21 + 16i across c and 23 + 7.9i along c. Its lower end is set by the negative ε₁, and just beyond it ε is −26 + 26i across c. Its upper end is set by the negative ε₁, and just beyond it ε is −12 + 12i across c."]}, "run_times": {"this_property": ["r²SCAN single point with independent-particle optics (10 atoms, 294 k-points, 147-point k-mesh for the optics, 133 bands, k·p interpolation between the k-points): 50 s on 4 vCPUs (AMD EPYC)."]}}